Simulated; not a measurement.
{"material": "Hf₅Sn₃ on 3C-SiC(001)", "family": "contacts to silicon carbide", "design": {"semiconductor": "3C-SiC", "face": "(001)", "contact": "Hf5Sn3"}, "name": "Hf₅Sn₃ on 3C-SiC(001)", "semiconductor": "3C-SiC", "semiconductor_face": "(001)", "contact": "Hf5Sn3", "contact_structure": "relaxed from COD 1523285", "contact_space_group": "P6_3/mcm", "spin": "none, so any magnetic order is left out", "terminating_element": null, "segregated_element": null, "method": "Periodic cells of alternating semiconductor and contact, each with two interfaces and its own orientation of the contact, which takes the strain. The learned potential PET-MAD chose each cell's endings and arrangement. Our DFT code then relaxed all but the semiconductor's middle in r²SCAN (PAW, 480 eV). A barrier joins r²SCAN's Fermi level to the bulk's HSE06 band edges through the electrostatic potential in that middle, with spin–orbit coupling in the valence edge. It and the interface energy are means of the cell's two interfaces. The interface energy is against the bulk semiconductor and the strained contact, whose strain energy is the learned potential's, at the chemical potentials given, which are in the middle of any range that is left free, and against the pure element for any added atoms. That with no reservoir has each cell at the potentials that favour it least, of those that the two crystals allow. A relaxation has settled once its forces are under 0.12 eV/Å and the next step promises under 0.03 eV, or once they are under 0.35 eV/Å and two steps have gained under 0.03 eV.", "check_against_measurements": {"summary": "This method failed its comparison with measurements on such contacts. Against 8 published barriers of cleanly laid or reacted contacts on bare 6H-SiC, it was 0.39 eV off (root mean square), and 0.18 eV too high on average. Seven more, on oxygen-covered 3C-SiC, were 0.71 eV too low. Over all 15, the difference between two contacts was 0.51 eV off, which is worse than the 0.41 eV of predicting none, and had the right sign in only 12 of 23 pairs that differ by 0.2 eV or more. Most compounds, and interface energies, are unchecked. The calculated gaps are 0.11 to 0.14 eV under the measured ones in Hara's thesis (Kyoto University). So these values are this method's, and aren't known to be a real contact's.", "properties": {}}, "notes": ["with one cell, the barrier is that of the arrangement found, and another search could give a different one", "every interface is clean and at 0 K; the search lets the outer 3 to 4 Å of each crystal mix, which for a reactive metal can take up most or all of the contact, as that may be only 11 Å thick", "the search is short and can miss the lowest arrangement, and the barriers have no image lowering or band bending", "the k-mesh is shifted to leave out the zone's centre, so states at a band's very edge aren't sampled; a negative barrier means that the Fermi level lies in the band, and its size is rough", "VASP supplied the band edges' small steps from the k-mesh to the true extrema, and the spin–orbit shift"], "electron_barrier_eV": 0.45, "hole_barrier_eV": 1.77, "hse06_band_gap_eV": 2.22, "interface_energy_J_per_m2": 1.91, "interface_energy_with_no_reservoir_J_per_m2": 2.26, "values_are": "means over the cells", "cells_without_a_result": 0, "barrier_standard_error_eV": 0.27, "barrier_standard_error_is": "from the 0.27 eV by which such a contact's cells usually scatter", "chemical_potentials_against_the_elements_eV": {"Si": -0.36, "C": -0.36, "Hf": -0.38, "Sn": -0.64}, "cells": [{"contact_face": "(10-11)", "contact_strains_percent": [3.6, -5.9], "area_angstrom2": 75.8, "formula": "C80Hf33Si86Sn18", "electron_barrier_eV": 0.45, "hole_barrier_eV": 1.77, "interface_energy_J_per_m2": 1.91, "rough_electron_barriers_at_the_semiconductors_upper_and_lower_faces_from_the_field_in_its_middle_eV": [0.55, 0.35], "k_mesh": [4, 4, 1], "largest_force_eV_per_angstrom": 0.067, "relaxation_settled": true, "thickest_mixed_layer_angstrom": 0.0, "contact_atoms": 51, "contact_atoms_over_3.6_angstrom_from_the_semiconductors": 32, "structure_from_the_learned_potential": {"lattice_angstrom": [[-6.157, 6.157, 0.0], [-3.079, -9.236, 0.0], [1.941, -1.297, 38.062]], "species": ["Hf", "Hf", "Sn", "Hf", "Sn", "Hf", "Sn", "Hf", "Hf", "Hf", "Hf", "Si", "Si", "Si", "Si", "Si", "Si", "Si", "C", "C", "C", "C", "C", "C", "C", "C", "Si", "Si", "Si", "Si", "Si", "Si", "Si", "Si", "C", "C", "C", "C", "C", "C", "C", "C", "Si", "Si", "Si", "Si", "Si", "Si", "Si", "Si", "C", "C", "C", "C", "C", "C", "C", "C", "Si", "Si", "Si", "Si", "Si", "Si", "Si", "Si", "C", "C", "C", "C", "C", "C", "C", "C", "Si", "Si", "Si", "Si", "Si", "Si", "Si", "Si", "C", "C", "C", "C", "C", "C", "C", "C", "Si", "Si", "Si", "Si", "Si", "Si", "Si", "Si", "C", "C", "C", "C", "C", "C", "C", "C", "Si", "Si", "Si", "Si", "Si", "Si", "Si", "Si", "C", "C", "C", "C", "C", "C", "C", "C", "Si", "Si", "Si", "Si", "Si", "Si", "Si", "Si", "C", "C", "C", "C", "C", "C", "C", "C", "Si", "Si", "Si", "Si", "Si", "Si", "Si", "Si", "C", "C", "C", "C", "C", "C", "C", "C", "Si", "Si", "Si", "Si", "Si", "Si", "Si", "Si", "C", "C", "C", "C", "C", "C", "C", "C", "Si", "Si", "Si", "Si", "Si", "Si", "Si", "Hf", "Hf", "Sn", "Hf", "Sn", "Hf", "Hf", "Sn", "Hf", "Hf", "Sn", "Hf", "Hf", "Sn", "Hf", "Sn", "Hf", "Hf", "Sn", "Hf", "Sn", "Hf", "Hf", "Sn", "Hf", "Hf", "Sn", "Hf", "Hf", "Sn", "Hf", "Sn", "Hf", "Hf", "Sn", "Hf", "Sn", "Hf", "Hf", "Sn"], "cartesian_positions_angstrom": [[-7.888, -1.938, -16.409], [-6.257, 3.293, -16.14], [-5.382, -3.14, -15.208], [-4.906, -0.326, -15.018], [-3.759, 2.23, -15.028], [-1.336, 0.189, -14.967], [-7.547, 1.009, -14.754], [-4.229, -5.945, -14.725], [-7.697, -4.515, -13.739], [-7.758, -1.564, -13.427], [-3.095, -3.061, -13.045], [-6.41, 3.036, -12.649], [-3.086, -0.035, -12.632], [-5.801, 0.051, -12.511], [-0.415, -0.016, -12.483], [-5.846, -6.188, -12.466], [-5.775, -3.105, -12.447], [-3.367, -6.054, -12.324], [-6.162, 4.591, -11.488], [-3.08, -1.533, -11.468], [-3.07, 1.508, -11.462], [-6.129, 1.563, -11.461], [-6.185, -1.506, -11.446], [-3.058, -7.708, -11.419], [-6.196, -4.639, -11.416], [-3.078, -4.538, -11.368], [-1.565, -1.561, -10.383], [-4.594, -1.528, -10.375], [-7.684, 1.557, -10.368], [-4.602, 1.563, -10.365], [-4.647, 4.617, -10.352], [-1.547, 1.526, -10.331], [-4.612, -4.589, -10.322], [-7.692, -1.537, -10.314], [-4.619, 0.015, -9.276], [-4.621, 3.089, -9.265], [-1.534, -0.018, -9.266], [-7.691, 0.012, -9.265], [-7.699, -3.083, -9.264], [-1.528, -3.074, -9.267], [-4.627, -6.157, -9.256], [-4.631, -3.052, -9.256], [-3.081, -0.0, -8.175], [-3.078, -6.152, -8.17], [-3.075, -3.071, -8.174], [-6.151, 0.008, -8.172], [-0.004, -0.004, -8.166], [-6.157, 3.083, -8.166], [-3.084, 3.082, -8.165], [-6.16, -3.071, -8.161], [-3.08, -4.612, -7.086], [-3.079, -7.695, -7.085], [-3.08, 1.54, -7.083], [-3.079, -1.536, -7.082], [-6.157, 1.543, -7.081], [-6.158, -4.613, -7.08], [-6.161, -1.532, -7.081], [-6.154, 4.62, -7.077], [-1.54, 1.541, -5.991], [-1.54, -4.615, -5.99], [-4.617, -4.615, -5.989], [-4.618, -1.537, -5.99], [-7.698, -1.536, -5.989], [-4.618, 1.54, -5.989], [-1.539, -1.538, -5.989], [-7.696, -4.616, -5.985], [-4.618, -3.076, -4.902], [-4.618, 0.001, -4.902], [-4.617, 3.079, -4.901], [-7.697, 0.003, -4.902], [-1.54, -3.077, -4.902], [-1.54, 0.001, -4.902], [-4.618, -6.156, -4.903], [-7.697, -3.076, -4.901], [-3.079, -6.157, -3.81], [-3.079, -3.079, -3.81], [-3.079, 0.0, -3.81], [-6.157, -3.079, -3.81], [-6.157, 0.0, -3.81], [-6.157, 3.079, -3.81], [0.0, 0.0, -3.81], [-6.157, -6.157, -3.81], [-3.079, -4.618, -2.721], [-3.079, -1.539, -2.721], [-3.079, 1.539, -2.721], [-6.157, -1.539, -2.721], [-6.157, 1.539, -2.721], [-6.157, 4.618, -2.721], [-3.079, -7.696, -2.721], [-6.157, -4.618, -2.721], [-7.696, -1.539, -1.633], [-1.539, -4.618, -1.633], [-1.539, -1.539, -1.633], [-4.618, -4.618, -1.633], [-4.618, -1.539, -1.633], [-4.618, 1.539, -1.633], [-7.696, -4.618, -1.633], [-1.539, 1.539, -1.633], [-7.696, 0.0, -0.544], [-1.539, -3.079, -0.544], [-1.539, 0.0, -0.544], [-4.618, -3.079, -0.544], [-4.618, 0.0, -0.544], [-4.618, 3.079, -0.544], [-7.696, -3.079, -0.544], [-4.618, -6.157, -0.544], [-6.157, -3.079, 0.544], [-6.157, 0.0, 0.544], [-6.157, 3.079, 0.544], [-3.079, -6.157, 0.544], [-3.079, -3.079, 0.544], [-3.079, 0.0, 0.544], [-6.157, -6.157, 0.544], [0.0, 0.0, 0.544], [-6.157, -1.539, 1.633], [-6.157, 1.539, 1.633], [-6.157, 4.618, 1.633], [-3.079, -4.618, 1.633], [-3.079, -1.539, 1.633], [-3.079, 1.539, 1.633], [-6.157, -4.618, 1.633], [-3.079, -7.696, 1.633], [-4.618, -4.618, 2.721], [-4.618, -1.539, 2.721], [-4.618, 1.539, 2.721], [-7.696, -1.539, 2.721], [-1.539, -4.618, 2.721], [-1.539, -1.539, 2.721], [-1.539, 1.539, 2.721], [-7.696, -4.618, 2.721], [-4.618, -3.079, 3.81], [-4.618, 0.0, 3.81], [-4.618, 3.079, 3.81], [-7.696, 0.0, 3.81], [-1.539, -3.079, 3.81], [-1.539, 0.0, 3.81], [-4.618, -6.157, 3.81], [-7.696, -3.079, 3.81], [-3.078, -6.166, 4.896], [-3.077, -3.077, 4.896], [-3.083, -0.005, 4.894], [-6.151, -3.075, 4.893], [-6.152, 0.002, 4.906], [-6.156, 3.074, 4.906], [-0.006, -0.005, 4.895], [-3.08, 3.078, 4.901], [-3.064, -4.626, 5.98], [-3.088, -1.537, 5.989], [-3.087, 1.53, 5.988], [-6.172, 4.621, 5.991], [-6.153, -4.605, 5.988], [-6.139, -1.546, 5.996], [-3.092, -7.708, 5.997], [-6.144, 1.537, 6.012], [-7.684, -1.565, 7.041], [-4.592, -4.607, 7.049], [-7.709, -4.608, 7.06], [-1.538, -4.612, 7.08], [-1.566, -1.533, 7.089], [-1.574, 1.489, 7.084], [-4.599, -1.52, 7.114], [-4.595, 1.532, 7.119], [-7.694, -0.044, 8.127], [-4.659, -6.165, 8.124], [-4.618, 3.114, 8.152], [-1.554, -3.086, 8.168], [-4.556, -3.09, 8.169], [-7.698, -3.058, 8.185], [-1.588, -0.015, 8.199], [-4.584, -0.006, 8.22], [-3.13, -6.39, 9.084], [-6.142, 0.218, 9.202], [-6.165, -5.788, 9.186], [-6.103, -3.324, 9.192], [-6.214, 5.93, 9.233], [-6.155, 3.162, 9.267], [-3.04, -2.877, 9.319], [-3.063, -0.119, 9.854], [-7.736, -1.651, 10.611], [-3.038, -5.092, 11.281], [-6.274, 1.569, 11.426], [-3.539, 2.384, 11.526], [-6.04, 4.736, 11.633], [-5.781, -4.032, 11.731], [-5.217, -1.186, 12.056], [-2.665, -2.453, 12.616], [-4.234, -7.61, 12.998], [-7.82, -2.722, 13.516], [-7.467, 0.159, 13.59], [-4.136, 0.56, 13.991], [-6.384, 2.814, 14.014], [-6.801, -5.386, 14.194], [-3.99, -4.868, 14.288], [-5.192, -2.309, 15.03], [-1.12, -0.819, 15.104], [-2.354, 1.742, 15.852], [-2.581, -7.128, 15.794], [-6.125, 0.186, 16.257], [-2.21, -3.776, 16.216], [-4.973, 2.799, 16.629], [-7.613, -3.606, 16.552], [-5.061, -4.846, 17.339], [-3.604, -0.726, 17.432], [-1.053, -2.014, 18.109], [-3.697, -8.415, 18.075], [-6.475, -1.829, 18.483], [-2.543, -5.8, 18.477], [-6.091, 1.533, 18.938], [-3.23, 1.918, 18.935], [-7.634, -4.769, 19.536], [-3.362, -3.31, 19.765], [-4.685, -0.726, 20.426], [-1.868, -0.338, 20.407], [-8.498, -2.244, 20.682], [-4.5, -6.202, 20.826], [-7.41, 0.416, 21.129], [-6.908, 3.258, 21.316]]}, "structure_relaxed_in_r2scan": {"lattice_angstrom": [[-6.157, 6.157, 0.0], [-3.079, -9.236, 0.0], [2.029, -1.333, 38.038]], "species": ["Hf", "Hf", "Sn", "Hf", "Sn", "Hf", "Sn", "Hf", "Hf", "Hf", "Hf", "Si", "Si", "Si", "Si", "Si", "Si", "Si", "C", "C", "C", "C", "C", "C", "C", "C", "Si", "Si", "Si", "Si", "Si", "Si", "Si", "Si", "C", "C", "C", "C", "C", "C", "C", "C", "Si", "Si", "Si", "Si", "Si", "Si", "Si", "Si", "C", "C", "C", "C", "C", "C", "C", "C", "Si", "Si", "Si", "Si", "Si", "Si", "Si", "Si", "C", "C", "C", "C", "C", "C", "C", "C", "Si", "Si", "Si", "Si", "Si", "Si", "Si", "Si", "C", "C", "C", "C", "C", "C", "C", "C", "Si", "Si", "Si", "Si", "Si", "Si", "Si", "Si", "C", "C", "C", "C", "C", "C", "C", "C", "Si", "Si", "Si", "Si", "Si", "Si", "Si", "Si", "C", "C", "C", "C", "C", "C", "C", "C", "Si", "Si", "Si", "Si", "Si", "Si", "Si", "Si", "C", "C", "C", "C", "C", "C", "C", "C", "Si", "Si", "Si", "Si", "Si", "Si", "Si", "Si", "C", "C", "C", "C", "C", "C", "C", "C", "Si", "Si", "Si", "Si", "Si", "Si", "Si", "Si", "C", "C", "C", "C", "C", "C", "C", "C", "Si", "Si", "Si", "Si", "Si", "Si", "Si", "Hf", "Hf", "Sn", "Hf", "Sn", "Hf", "Hf", "Sn", "Hf", "Hf", "Sn", "Hf", "Hf", "Sn", "Hf", "Sn", "Hf", "Hf", "Sn", "Hf", "Sn", "Hf", "Hf", "Sn", "Hf", "Hf", "Sn", "Hf", "Hf", "Sn", "Hf", "Sn", "Hf", "Hf", "Sn", "Hf", "Sn", "Hf", "Hf", "Sn"], "cartesian_positions_angstrom": [[-7.918, -1.992, -16.414], [-6.326, 3.264, -16.088], [-5.449, -3.21, -15.163], [-4.994, -0.389, -15.018], [-3.913, 2.188, -14.922], [-1.402, 0.149, -14.931], [-7.628, 0.96, -14.692], [-4.347, -6.048, -14.707], [-7.711, -4.526, -13.631], [-7.68, -1.601, -13.416], [-3.097, -2.984, -13.067], [-6.46, 3.011, -12.62], [-3.108, -0.009, -12.625], [-5.773, 0.045, -12.493], [-0.431, -0.001, -12.492], [-5.849, -6.184, -12.462], [-5.703, -3.111, -12.394], [-3.34, -6.078, -12.358], [-6.148, 4.601, -11.501], [-3.08, -1.5, -11.455], [-3.066, 1.528, -11.443], [-6.123, 1.546, -11.452], [-6.189, -1.511, -11.439], [-3.045, -7.71, -11.42], [-6.194, -4.648, -11.412], [-3.077, -4.576, -11.389], [-1.56, -1.566, -10.39], [-4.589, -1.523, -10.369], [-7.69, 1.536, -10.376], [-4.604, 1.569, -10.353], [-4.64, 4.614, -10.342], [-1.546, 1.523, -10.322], [-4.594, -4.599, -10.326], [-7.688, -1.54, -10.303], [-4.617, 0.014, -9.265], [-4.621, 3.089, -9.251], [-1.526, -0.022, -9.263], [-7.691, 0.005, -9.252], [-7.698, -3.087, -9.255], [-1.528, -3.082, -9.274], [-4.62, -6.159, -9.248], [-4.626, -3.058, -9.257], [-3.078, -0.003, -8.175], [-3.074, -6.155, -8.163], [-3.071, -3.075, -8.178], [-6.15, 0.005, -8.168], [-0.002, -0.006, -8.162], [-6.161, 3.08, -8.169], [-3.081, 3.082, -8.162], [-6.155, -3.076, -8.162], [-3.077, -4.613, -7.083], [-3.077, -7.698, -7.078], [-3.079, 1.538, -7.082], [-3.076, -1.54, -7.083], [-6.157, 1.542, -7.078], [-6.155, -4.615, -7.076], [-6.157, -1.536, -7.078], [-6.156, 4.616, -7.075], [-1.539, 1.54, -5.99], [-1.538, -4.616, -5.989], [-4.615, -4.616, -5.988], [-4.616, -1.54, -5.99], [-7.695, -1.538, -5.987], [-4.618, 1.539, -5.99], [-1.539, -1.539, -5.988], [-7.695, -4.618, -5.986], [-4.617, -3.078, -4.9], [-4.617, -0.0, -4.901], [-4.617, 3.078, -4.9], [-7.697, 0.002, -4.9], [-1.54, -3.078, -4.9], [-1.54, 0.001, -4.9], [-4.617, -6.156, -4.901], [-7.696, -3.078, -4.899], [-3.079, -6.157, -3.81], [-3.079, -3.079, -3.81], [-3.079, 0.0, -3.81], [-6.157, -3.079, -3.81], [-6.157, 0.0, -3.81], [-6.157, 3.079, -3.81], [0.0, 0.0, -3.81], [-6.157, -6.157, -3.81], [-3.079, -4.618, -2.721], [-3.079, -1.539, -2.721], [-3.079, 1.539, -2.721], [-6.157, -1.539, -2.721], [-6.157, 1.539, -2.721], [-6.157, 4.618, -2.721], [-3.079, -7.696, -2.721], [-6.157, -4.618, -2.721], [-7.696, -1.539, -1.633], [-1.539, -4.618, -1.633], [-1.539, -1.539, -1.633], [-4.618, -4.618, -1.633], [-4.618, -1.539, -1.633], [-4.618, 1.539, -1.633], [-7.696, -4.618, -1.633], [-1.539, 1.539, -1.633], [-7.696, 0.0, -0.544], [-1.539, -3.079, -0.544], [-1.539, 0.0, -0.544], [-4.618, -3.079, -0.544], [-4.618, 0.0, -0.544], [-4.618, 3.079, -0.544], [-7.696, -3.079, -0.544], [-4.618, -6.157, -0.544], [-6.157, -3.079, 0.544], [-6.157, 0.0, 0.544], [-6.157, 3.079, 0.544], [-3.079, -6.157, 0.544], [-3.079, -3.079, 0.544], [-3.079, 0.0, 0.544], [-6.157, -6.157, 0.544], [0.0, 0.0, 0.544], [-6.157, -1.539, 1.633], [-6.157, 1.539, 1.633], [-6.157, 4.618, 1.633], [-3.079, -4.618, 1.633], [-3.079, -1.539, 1.633], [-3.079, 1.539, 1.633], [-6.157, -4.618, 1.633], [-3.079, -7.696, 1.633], [-4.618, -4.618, 2.721], [-4.618, -1.539, 2.721], [-4.618, 1.539, 2.721], [-7.696, -1.539, 2.721], [-1.539, -4.618, 2.721], [-1.539, -1.539, 2.721], [-1.539, 1.539, 2.721], [-7.696, -4.618, 2.721], [-4.618, -3.079, 3.81], [-4.618, 0.0, 3.81], [-4.618, 3.079, 3.81], [-7.696, 0.0, 3.81], [-1.539, -3.079, 3.81], [-1.539, 0.0, 3.81], [-4.618, -6.157, 3.81], [-7.696, -3.079, 3.81], [-3.084, -6.158, 4.898], [-3.081, -3.064, 4.901], [-3.084, 0.001, 4.901], [-6.148, -3.078, 4.895], [-6.149, 0.009, 4.905], [-6.159, 3.08, 4.902], [-0.009, 0.001, 4.895], [-3.076, 3.078, 4.901], [-3.079, -4.609, 5.976], [-3.087, -1.526, 6.0], [-3.092, 1.536, 5.989], [-6.178, 4.622, 5.979], [-6.145, -4.616, 5.987], [-6.133, -1.539, 5.975], [-3.101, -7.698, 5.984], [-6.145, 1.551, 6.005], [-7.681, -1.555, 7.013], [-4.595, -4.598, 7.08], [-7.712, -4.618, 7.038], [-1.549, -4.588, 7.063], [-1.559, -1.52, 7.103], [-1.579, 1.509, 7.089], [-4.613, -1.51, 7.117], [-4.601, 1.552, 7.122], [-7.712, -0.016, 8.077], [-4.646, -6.163, 8.159], [-4.619, 3.126, 8.173], [-1.545, -3.076, 8.169], [-4.594, -3.068, 8.198], [-7.697, -3.078, 8.093], [-1.56, 0.007, 8.207], [-4.633, 0.017, 8.217], [-3.087, -6.466, 9.095], [-6.206, 0.246, 9.192], [-6.158, -5.776, 9.222], [-6.179, -3.252, 9.208], [-6.154, 6.113, 9.243], [-6.17, 3.108, 9.288], [-3.04, -2.824, 9.319], [-3.088, -0.142, 9.805], [-7.84, -1.611, 10.916], [-3.042, -5.039, 11.254], [-6.251, 1.51, 11.467], [-3.5, 2.317, 11.532], [-6.051, 4.754, 11.667], [-5.837, -4.075, 11.704], [-5.16, -1.258, 12.123], [-2.654, -2.517, 12.746], [-4.188, -7.663, 13.026], [-7.813, -2.818, 13.617], [-7.497, 0.093, 13.581], [-4.071, 0.537, 13.983], [-6.372, 2.751, 14.074], [-6.789, -5.476, 14.186], [-3.988, -4.906, 14.332], [-5.2, -2.382, 15.108], [-1.066, -0.879, 15.208], [-2.321, 1.685, 15.882], [-2.544, -7.189, 15.83], [-6.08, 0.148, 16.243], [-2.174, -3.868, 16.283], [-4.923, 2.75, 16.685], [-7.568, -3.675, 16.58], [-5.057, -4.925, 17.423], [-3.54, -0.749, 17.43], [-1.047, -2.093, 18.182], [-3.678, -8.5, 18.087], [-6.445, -1.867, 18.458], [-2.519, -5.88, 18.525], [-6.056, 1.456, 18.956], [-3.198, 1.854, 18.97], [-7.599, -4.85, 19.519], [-3.318, -3.394, 19.809], [-4.639, -0.81, 20.42], [-1.827, -0.379, 20.483], [-8.424, -2.323, 20.667], [-4.452, -6.337, 20.871], [-7.357, 0.356, 21.193], [-6.858, 3.19, 21.303]]}}], "notes_on_the_results": {"notes": ["the search could add or remove atoms at the chemical potentials given, as if from a reservoir, and the interface energy includes what that gained; had the two crystals been their only source, with pure elements left over, the same cells would give 2.26 J/m², or less if those elements reacted in turn"]}, "run_times": ["structure search with the learned potential PET-MAD (217 atoms): 1,396 s on 16 vCPUs (AMD EPYC).", "r²SCAN relaxation in our DFT code (217 atoms): 708 s on 16 vCPUs (AMD EPYC).", "r²SCAN single point in our DFT code (217 atoms): 2,041 s on 16 vCPUs (AMD EPYC)."]}